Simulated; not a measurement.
{"formula": "CaMgZn", "space_group": "P-62m", "property": "electric field gradients and quadrupole couplings", "method": {"name": "r²SCAN", "program": "dft", "known_error": "In our tests on 74 crystals, 83 quadrupole couplings of various elements lay typically 10% from the measured ones, and within 25% four times in five, though small ones can be far off."}, "caution": "Some of these results are doubtful; see the notes after them.", "values": {"sites": null}, "structure": {"cell": {"a": 7.73, "c": 4.247}, "sites": [["Ca", "3f", 0.4123, 0, 0], ["Mg", "3g", 0.7575, 0, 0.5], ["Zn", "1a", 0, 0, 0], ["Zn", "2d", "1/3", "2/3", 0.5]], "relaxed_in": "r²SCAN", "starting_structure": "a calculated one from the Open Quantum Materials Database"}, "ground_state": {"method": "r²SCAN", "program": "dft", "energy_above_hull_meV_per_atom": 18, "magnetic_order": "none"}, "notes_on_the_results": {"notes": ["The gradients are for atoms at rest. Vzz is the tensor's principal value of largest size, in 10²¹ V/m², and η its asymmetry. C_Q is the size of eQVzz/h, for ⁶⁷Zn, which has spin 5/2 and Q = +122 mb (Stone, IAEA, INDC(NDS)-0833, 2021). A site's number counts its element's sites in the structure's order. None is given as a value, since a gradient at Zn didn't settle.", "The gradient at Zn1 didn't settle, since its Vzz of about −0.54 changes by 0.49 on a coarser mesh of k-points.", "At Zn2, Vzz = +2.37 along c and η = 0, so ⁶⁷Zn has C_Q = 6.98 MHz and its highest NQR line at 2.09 MHz.", "Vzz at other sites: Ca +0.66, Mg −0.38.", "At another element's site that isn't called unsure, a coarser mesh of k-points may change the gradient by up to a quarter, or by 0.04 × 10²¹ V/m² where it is small."]}, "run_times": {"this_property": ["r²SCAN single point with electric field gradients (9 atoms, 2,299 k-points): 11 s on 16 vCPUs (AMD EPYC).", "r²SCAN single point with electric field gradients (9 atoms, 1,215 k-points): 79 s on 4 vCPUs (Intel Xeon).", "Together these used 8.2 vCPU-minutes."]}}